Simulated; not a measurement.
{"series": "Ions by the loss of Et from AlHₙEt, in the gas", "what_changes": "the number of H ligands, n", "about": "These values are gathered from the members' own records, and the series may have further members that aren't given here. A pair of members is compared in the methods that have both. The methods disagree on it if two put it in opposite orders, each by more than any stated margin, and it's otherwise too close to tell if one is within that margin. Signs are counted likewise. A percentage is null where the mean size is within the margin. Agreement between methods doesn't show that they're right.", "quantities": [{"quantity": "the threshold at 0 K of dissociative attachment, with the electron on what is lost, in eV", "methods_and_checks": ["A threshold is the least energy that an electron has to bring for the parts at rest, with no barrier or resonance calculated, and a negative one means that the step gives out energy. Single points in PySCF, in a triple-zeta basis with diffuse functions (quadruple zeta for CCSD(T)), on ωB97X-D3(BJ) structures, with a shared spin–orbit shift and, unless the value is vertical, zero-point energy. A member may never have been made. Each ion has the lowest form that any start reached. Other isomers weren't searched for, and may lie lower. Thresholds of attachment aren't checked against measurements."], "members": [{"member": "e⁻ + AlEt → Al + C2H5⁻", "ωB97M-V": 3.06, "PBE0-D3(BJ)": 3.02, "r²SCAN-D4": 2.92, "B2GP-PLYP-D3(BJ)": 3.04, "CCSD(T)": 2.99}, {"member": "e⁻ + AlHEt → AlH + C2H5⁻", "ωB97M-V": 1.83, "PBE0-D3(BJ)": 2.19, "r²SCAN-D4": 2.27, "B2GP-PLYP-D3(BJ)": 2.06, "CCSD(T)": 1.91}, {"member": "e⁻ + AlH2Et → AlH2 + C2H5⁻", "ωB97M-V": 3.57, "PBE0-D3(BJ)": 3.46, "r²SCAN-D4": 3.37, "B2GP-PLYP-D3(BJ)": 3.52, "CCSD(T)": 3.48}], "agreement": {"margin": 0.05, "all methods": {"on_each_member's_sign": {"agree": 3, "disagree": 0}, "on_each_pair's_order": {"agree": 3, "disagree": 0}}, "PBE0-D3(BJ) against ωB97M-V": {"on_each_member's_sign": {"agree": 3, "disagree": 0}, "on_each_pair's_order": {"agree": 3, "disagree": 0}, "mean_difference": 0.07, "mean_absolute_difference_as_percent_of_the_mean_size": 6.0, "mean_absolute_difference_in_changes_between_members_as_percent_of_their_mean_size": 27.0}, "r²SCAN-D4 against ωB97M-V": {"on_each_member's_sign": {"agree": 3, "disagree": 0}, "on_each_pair's_order": {"agree": 3, "disagree": 0}, "mean_difference": 0.0333, "mean_absolute_difference_as_percent_of_the_mean_size": 9.2, "mean_absolute_difference_in_changes_between_members_as_percent_of_their_mean_size": 36.8}, "B2GP-PLYP-D3(BJ) against ωB97M-V": {"on_each_member's_sign": {"agree": 3, "disagree": 0}, "on_each_pair's_order": {"agree": 3, "disagree": 0}, "mean_difference": 0.0533, "mean_absolute_difference_as_percent_of_the_mean_size": 3.5, "mean_absolute_difference_in_changes_between_members_as_percent_of_their_mean_size": 16.1}, "CCSD(T) against ωB97M-V": {"on_each_member's_sign": {"agree": 3, "disagree": 0}, "on_each_pair's_order": {"agree": 3, "disagree": 0}, "mean_difference": -0.0267, "mean_absolute_difference_as_percent_of_the_mean_size": 2.8, "mean_absolute_difference_in_changes_between_members_as_percent_of_their_mean_size": 9.8}}}, {"quantity": "the threshold at 0 K of dissociative ionisation, in eV", "methods_and_checks": ["A threshold is the least energy that an electron has to bring for the parts at rest, with no barrier or resonance calculated, and a negative one means that the step gives out energy. Single points in PySCF, in a triple-zeta basis with diffuse functions (quadruple zeta for CCSD(T)), on ωB97X-D3(BJ) structures, with a shared spin–orbit shift and, unless the value is vertical, zero-point energy. A member may never have been made. Each ion has the lowest form that any start reached. Other isomers weren't searched for, and may lie lower. The check that follows covers only the members that are marked as within it. On 16 measured thresholds of dissociative ionisation (of halomethanes, three hydrides and three carbonyls), ωB97M-V is off by a mean of 0.25 eV (2.1%), which passes the limit of 3% that was set beforehand, as do its trends."], "members": [{"member": "e⁻ + AlEt → Al⁺ + C2H5 + 2 e⁻", "ωB97M-V": 8.48, "PBE0-D3(BJ)": 8.72, "r²SCAN-D4": 8.65, "B2GP-PLYP-D3(BJ)": 8.58, "CCSD(T)": 8.74}, {"member": "e⁻ + AlHEt → AlH⁺ + C2H5 + 2 e⁻", "ωB97M-V": 9.79, "PBE0-D3(BJ)": 9.93, "r²SCAN-D4": 9.84, "B2GP-PLYP-D3(BJ)": 9.82, "CCSD(T)": 9.97}, {"member": "e⁻ + AlH2Et → AlH2⁺ + C2H5 + 2 e⁻", "ωB97M-V": 10.29, "PBE0-D3(BJ)": 10.29, "r²SCAN-D4": 10.22, "B2GP-PLYP-D3(BJ)": 10.24, "CCSD(T)": 10.35}], "agreement": {"margin": 0.05, "all methods": {"on_each_member's_sign": {"agree": 3, "disagree": 0}, "on_each_pair's_order": {"agree": 3, "disagree": 0}}, "PBE0-D3(BJ) against ωB97M-V": {"on_each_member's_sign": {"agree": 3, "disagree": 0}, "on_each_pair's_order": {"agree": 3, "disagree": 0}, "mean_difference": 0.127, "mean_absolute_difference_as_percent_of_the_mean_size": 1.3, "mean_absolute_difference_in_changes_between_members_as_percent_of_their_mean_size": 13.3}, "r²SCAN-D4 against ωB97M-V": {"on_each_member's_sign": {"agree": 3, "disagree": 0}, "on_each_pair's_order": {"agree": 3, "disagree": 0}, "mean_difference": 0.05, "mean_absolute_difference_as_percent_of_the_mean_size": 1.0, "mean_absolute_difference_in_changes_between_members_as_percent_of_their_mean_size": 13.3}, "B2GP-PLYP-D3(BJ) against ωB97M-V": {"on_each_member's_sign": {"agree": 3, "disagree": 0}, "on_each_pair's_order": {"agree": 3, "disagree": 0}, "mean_difference": 0.0267, "mean_absolute_difference_as_percent_of_the_mean_size": 0.6, "mean_absolute_difference_in_changes_between_members_as_percent_of_their_mean_size": 8.3}, "CCSD(T) against ωB97M-V": {"on_each_member's_sign": {"agree": 3, "disagree": 0}, "on_each_pair's_order": {"agree": 3, "disagree": 0}, "mean_difference": 0.167, "mean_absolute_difference_as_percent_of_the_mean_size": 1.8, "mean_absolute_difference_in_changes_between_members_as_percent_of_their_mean_size": 11.0}}}, {"quantity": "the threshold at 0 K of dissociative attachment, with the electron on what remains, in eV", "methods_and_checks": ["A threshold is the least energy that an electron has to bring for the parts at rest, with no barrier or resonance calculated, and a negative one means that the step gives out energy. Single points in PySCF, in a triple-zeta basis with diffuse functions (quadruple zeta for CCSD(T)), on ωB97X-D3(BJ) structures, with a shared spin–orbit shift and, unless the value is vertical, zero-point energy. A member may never have been made. Each ion has the lowest form that any start reached. Other isomers weren't searched for, and may lie lower. Thresholds of attachment aren't checked against measurements."], "members": [{"member": "e⁻ + AlEt → Al⁻ + C2H5", "ωB97M-V": 2.5, "PBE0-D3(BJ)": 2.13, "r²SCAN-D4": 1.9, "B2GP-PLYP-D3(BJ)": 2.4, "CCSD(T)": 2.34}, {"member": "e⁻ + AlHEt → AlH⁻ + C2H5", "ωB97M-V": 1.53, "PBE0-D3(BJ)": 1.48, "r²SCAN-D4": 1.4, "B2GP-PLYP-D3(BJ)": 1.6, "CCSD(T)": 1.48}, {"member": "e⁻ + AlH2Et → AlH2⁻ + C2H5", "ωB97M-V": 2.21, "PBE0-D3(BJ)": 2.08, "r²SCAN-D4": 2.0, "B2GP-PLYP-D3(BJ)": 2.26, "CCSD(T)": 2.14}], "agreement": {"margin": 0.05, "all methods": {"on_each_member's_sign": {"agree": 3, "disagree": 0}, "on_each_pair's_order": {"agree": 2, "disagree": 1}}, "PBE0-D3(BJ) against ωB97M-V": {"on_each_member's_sign": {"agree": 3, "disagree": 0}, "on_each_pair's_order": {"agree": 2, "disagree": 0, "too_close_to_tell": 1}, "mean_difference": -0.183, "mean_absolute_difference_as_percent_of_the_mean_size": 8.8, "mean_absolute_difference_in_changes_between_members_as_percent_of_their_mean_size": 33.0}, "r²SCAN-D4 against ωB97M-V": {"on_each_member's_sign": {"agree": 3, "disagree": 0}, "on_each_pair's_order": {"agree": 2, "disagree": 1}, "mean_difference": -0.313, "mean_absolute_difference_as_percent_of_the_mean_size": 15.1, "mean_absolute_difference_in_changes_between_members_as_percent_of_their_mean_size": 48.5}, "B2GP-PLYP-D3(BJ) against ωB97M-V": {"on_each_member's_sign": {"agree": 3, "disagree": 0}, "on_each_pair's_order": {"agree": 3, "disagree": 0}, "mean_difference": 0.00667, "mean_absolute_difference_as_percent_of_the_mean_size": 3.5, "mean_absolute_difference_in_changes_between_members_as_percent_of_their_mean_size": 17.5}, "CCSD(T) against ωB97M-V": {"on_each_member's_sign": {"agree": 3, "disagree": 0}, "on_each_pair's_order": {"agree": 3, "disagree": 0}, "mean_difference": -0.0933, "mean_absolute_difference_as_percent_of_the_mean_size": 4.5, "mean_absolute_difference_in_changes_between_members_as_percent_of_their_mean_size": 11.3}}}]}